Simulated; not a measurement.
{"formula": "Eu3Ge5", "space_group": "Cmcm", "property": "orbital make-up of the electronic states", "method": {"name": "r²SCAN, with Löwdin's projections of the states", "program": "our DFT code", "known_error": "In our tests on 61 crystals, our DFT code and VASP agreed within 0.05 eV on a centre and 1 point on a share nine times in ten, but another choice of orbitals often changes a share by 10 to 60% of itself, and typically moves a centre by 0.1 eV, or by 0.3 for an early metal's d and 0.7 for a metal's p."}, "notes": ["Our DFT code projects the states on free atoms' orbitals, made orthogonal by Löwdin's method, and our own script averages over energy, so counts and shares are approximate.", "A shell's centre is the mean energy of the middle 80% of its filled states, over all its element's atoms, and its marks are the means around their 10% and 90% points. Its count includes its share of the bonds, so a formally empty shell has one too.", "Energies are from the Fermi level, and states are counted down to −12 eV, or −17 for Eu 5d, Ge 4s and Ge 4p. A shell may have gaps between its marks, so its centre is a mean and needn't be a level. Weight in a distant band can pull a mark far out, and the centre too.", "Densities of states are of both spins, and are converged to about 5%, except beside narrow peaks and in dips. Those at the Fermi level are averaged over about 0.1 eV, so beside a steep edge they take in its tail.", "The rest of the states lies in shells that aren't named, such as most elements' outer s, or in no orbital, as between the atoms. Most metals' empty p shells aren't projected on, so their neighbours' counts and shares take in part of that weight.", "The d shell of Eu is wide enough to take in part of the neighbours' states, so its weight in the filled states and at the Fermi level can be too high.", "These states are calculated without spin–orbit coupling, which would split Eu 4f.", "The remaining notes are on the crystal's structure and ground state.", "r²SCAN puts Eu's filled 4f levels too high, which narrows the gap of a compound of divalent Eu or closes it, and its volume can be 5% too small.", "r²SCAN can choose the wrong magnetic order in a metal."], "caution": "The crystal's structure or ground state is in some doubt; see the notes after the results.", "structure": {"cell": {"a": 9.686, "b": 7.912, "c": 9.726}, "sites": [["Eu", "4c", 0, 0.153, 0.25], ["Eu", "8e", 0.2941, 0, 0], ["Ge", "4c", 0, 0.5528, 0.25], ["Ge", "8f", 0, 0.1931, 0.5593], ["Ge", "8g", 0.1914, 0.7867, 0.25]], "relaxed_in": "r²SCAN", "starting_structure": "a calculated one from the Materials Project"}, "values": {"filled_shells": {"Eu 5d": {"electrons_per_atom": 1.8, "centre_eV": -3.13, "lower_mark_eV": -8.9, "upper_mark_eV": -0.4}, "Eu 4f": {"electrons_per_atom": 6.8, "centre_eV": -0.42, "lower_mark_eV": -0.6, "upper_mark_eV": -0.3}, "Ge 4s": {"electrons_per_atom": 1.3, "centre_eV": -8.36, "lower_mark_eV": -11.9, "upper_mark_eV": -4.7}, "Ge 4p": {"electrons_per_atom": 2.6, "centre_eV": -2.91, "lower_mark_eV": -7.5, "upper_mark_eV": -1.0}}, "states_at_the_fermi_level_per_eV_per_atom": 0.53, "mean_states_per_eV_per_atom_in_ranges_from_the_fermi_level": {"−1.5 to 0 eV": 2.01, "−0.3 to 0 eV": 1.31, "0 to 0.3 eV": 0.4, "0 to 1.5 eV": 0.46}, "shares_at_the_fermi_level_percent": {"Eu 4f": 42, "Ge 4p": 27, "Eu 5d": 27, "Ge 4s": 2, "the rest": 2}, "states_at_the_fermi_level_per_eV_per_atom_of_its_element": {"Eu 5d": 0.38, "Eu 4f": 0.59, "Ge 4s": 0.018, "Ge 4p": 0.23}}, "ground_state": {"method": "r²SCAN", "program": "our DFT code", "energy_above_hull_meV_per_atom": 0, "magnetic_order": "ferrimagnetic", "kind_of_order_is_decided_in_this_method": false}, "notes_on_the_results": {"notes": ["Within 1.5 eV of the Fermi level the density of states, per eV and atom and averaged over about 0.1 eV, is highest (9.11) at −0.40 eV. It stays above half of that from −0.53 to −0.28 eV. Within 1.5 eV of the Fermi level it is lowest (0.11) at −1.10 eV.", "The remaining notes are on the crystal's structure and ground state.", "Only estimates put some other structures of this formula higher, so one may still be lower. They rest partly on a stored DFT result in our DFT code's r²SCAN+rVV10, shifted by a fit to the scale of our DFT code's r²SCAN, and partly on a structure that a learned potential relaxed, and DFT didn't.", "The magnetic order is undecided, since the lowest states are too close to rank with confidence."]}, "run_times": {"this_property": ["Our DFT code, r²SCAN single point with density of states (16 atoms, 144 k-points, 847-point k-mesh for the density of states, spin-polarised): 5.0 min on 16 vCPUs (AMD EPYC)."]}}